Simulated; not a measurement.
{"formula": "Nb2NiSe4S2", "space_group": "C2/m", "property": "one free layer's structure and bands, and the energy to peel it off the crystal", "method": {"name": "r²SCAN+rVV10", "program": "dft", "known_error": "In our tests its exfoliation energies lay within the wide scatter of measurements for three crystals and 35% under the one measurement for a fourth, and of gapless layers only graphene has been compared, whose work function it put 0.3 eV too low."}, "notes": ["The layer's values leave out spin–orbit coupling.", "The shortest contact between the crystal's layers is S–S.", "The layer was relaxed with about 14 Å of vacuum between its images, keeping its symmetry, and wasn't tested for distortions or unstable vibrations. Its cell is converged to about 0.3% by its stress, with any steps made between relaxations in fixed cells.", "The space group and the ground state are the bulk crystal's, as are the sizes of the errors in the later notes, though their warnings about the method hold for the layer too."], "caution": "Some of these results are doubtful; see the notes after them.", "structure": {"free_layer": {"layer_group_in_its_standard_setting": "c2/m11", "cell": {"a": 3.35, "b": 9.269, "gamma": 100.41}, "columns": ["element", "x", "y", "height_Å"], "atoms": [["Ni", 0.0, 0.0, 0.0], ["Nb", 0.3556, 0.7112, -0.417], ["Nb", 0.6444, 0.2888, 0.417], ["Se", 0.1003, 0.2006, -1.425], ["Se", 0.7574, 0.5149, -1.384], ["Se", 0.2426, 0.4851, 1.384], ["Se", 0.8997, 0.7994, 1.425], ["S", 0.9256, 0.8513, -1.706], ["S", 0.0744, 0.1487, 1.706]], "relaxed_in": "r²SCAN+rVV10"}, "bulk_crystal": {"cell": {"a": 12.35, "b": 3.347, "c": 10.033, "beta": 116.37}, "sites": [["Ni", "2a", 0, 0, 0], ["Nb", "4i", 0.3268, 0, 0.7198], ["Se", "4i", 0.0036, 0, 0.7703], ["Se", "4i", 0.3411, 0, 0.4555], ["S", "4i", 0.1968, 0, 0.1141]], "relaxed_in": "r²SCAN+rVV10", "starting_structure": "a calculated one from the Open Quantum Materials Database"}}, "values": {"exfoliation_energy_meV_per_Å2": 22.8, "exfoliation_energy_meV_per_atom": 78, "layer_band_gap_eV": 0.0, "layer_states_at_fermi_level_per_eV_per_atom": 0.17, "layer_band_overlap_eV": 0.63, "layer_work_function_eV": 5.48, "layer_magnetic_order": "none", "layer_thickness_between_outermost_nuclei_Å": 3.41, "layer_strain_when_freed_percent": {"least": -0.4, "greatest": 0.1}, "layer_spacing_in_the_crystal_Å": 6.07, "shortest_contact_between_layers_Å": 3.53}, "ground_state": {"method": "r²SCAN+rVV10", "program": "dft", "energy_above_hull_meV_per_atom": 22, "magnetic_order": "none"}, "notes_on_the_results": {"notes": ["The layer's bands overlap only slightly, and the method makes gaps too narrow, so the real layer may have one."]}, "run_times": {"this_property": ["r²SCAN+rVV10 single point, 14 runs (9 atoms): from 10 s (102 k-points, cell with vacuum) to 36 s (1,122 k-points) on 16 vCPUs (AMD EPYC), summing to 6.3 min.", "r²SCAN+rVV10 relaxation in a fixed cell, 4 runs (9 atoms, 102 k-points, cell with vacuum): from 16 s (4 steps) to 21 s (5 steps) on 16 vCPUs (AMD EPYC), summing to 73 s.", "r²SCAN+rVV10 single point with band energies, 3 runs (9 atoms, 102 k-points, cell with vacuum): from 12 s (bands at 15 k-points) to 17 s (bands at 30 k-points) on 16 vCPUs (AMD EPYC), summing to 46 s.", "Together these used 2.2 vCPU-hours."]}}